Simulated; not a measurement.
{"material": "amorphous Si₄₃N₂₇C₂₁H₉ at 2.429 g/cm³", "nominal_atomic_percent": {"C": 21.0, "H": 9.0, "N": 27.0, "Si": 43.0}, "how_its_cells_were_made": "Learned potentials (NEPs) cooled 6 melts of about 109 atoms (starting temperature 3800 to 4000 K) at 8.2 to 35 K/ps, at the stated density. Of several coolings of each, the amorphous one of lowest energy was annealed by the learned potential PET-MAD. The amorphous ones were 4 from the NEP fitted to PBEsol. VASP, in r²SCAN+rVV10 without spin, then relaxed each glass's atoms at 0 K. Springs hindered gas molecules from forming while it was hot. The density is an input. So fast a quench leaves far more dangling bonds than a real film has, and the composition may really crystallise or unmix.", "cell": "Number 2 of 4. One cell's values scatter about the glass's.", "atoms_in_the_cell": {"C": 23, "H": 9, "N": 29, "Si": 46}, "structure": {"method": "A learned potential's quench, last relaxed in r²SCAN+rVV10 by our DFT code.", "cubic_cell_side_angstrom": 11.068, "positions_angstrom": {"C": [[2.35, 10.1, 3.28], [9.47, 2.64, 8.28], [4.77, 6.49, 5.06], [8.17, 5.1, 1.27], [3.11, 8.88, 6.15], [9.19, 4.44, 5.72], [6.94, 7.05, 9.92], [8.71, 9.48, 3.87], [6.51, 1.76, 9.72], [0.66, 3.7, 4.35], [10.85, 0.33, 10.1], [6.46, 2.63, 1.89], [5.44, 9.35, 4.34], [6.94, 2.95, 7.06], [8.03, 9.92, 9.27], [9.83, 1.28, 5.4], [5.96, 8.37, 7.24], [10.8, 3.68, 10.46], [9.55, 3.38, 2.81], [9.06, 8.05, 1.02], [2.77, 10.54, 0.2], [7.46, 11.02, 1.03], [10.02, 6.63, 3.29]], "H": [[0.46, 10.38, 1.79], [5.92, 8.24, 1.1], [4.15, 5.73, 5.54], [5.1, 5.91, 8.23], [5.34, 0.74, 7.53], [5.55, 3.0, 2.39], [1.38, 3.84, 3.54], [1.17, 3.72, 5.31], [4.13, 5.33, 1.89]], "N": [[1.86, 1.41, 1.57], [4.24, 2.15, 0.27], [4.01, 7.01, 10.92], [1.9, 1.94, 9.97], [1.24, 6.38, 9.85], [7.03, 0.67, 4.02], [0.21, 8.82, 5.01], [3.19, 11.04, 8.23], [7.99, 4.31, 9.65], [4.71, 0.45, 2.42], [5.29, 9.75, 10.13], [2.77, 8.58, 9.25], [10.04, 8.31, 9.41], [10.47, 10.21, 7.4], [7.05, 7.02, 3.22], [0.14, 5.52, 1.11], [1.39, 8.0, 0.99], [3.83, 2.66, 8.53], [6.84, 4.42, 4.15], [9.47, 7.55, 6.13], [0.79, 7.71, 7.53], [5.58, 4.52, 10.9], [10.01, 5.76, 8.3], [0.87, 1.7, 7.69], [2.75, 4.46, 10.89], [4.34, 0.35, 5.36], [7.37, 10.72, 6.29], [1.62, 11.03, 5.82], [7.37, 5.84, 6.98]], "Si": [[2.36, 7.49, 10.56], [1.06, 4.93, 10.81], [1.12, 0.54, 2.82], [6.06, 5.94, 4.07], [8.45, 11.05, 4.87], [6.86, 10.95, 10.37], [2.33, 8.32, 7.65], [9.94, 4.26, 1.11], [5.48, 2.08, 8.08], [4.15, 5.35, 0.4], [9.03, 2.67, 6.5], [7.28, 4.41, 5.94], [7.16, 9.6, 7.59], [6.89, 8.75, 3.4], [4.88, 8.18, 5.72], [9.8, 8.08, 4.44], [5.85, 2.77, 0.14], [1.94, 9.52, 1.53], [6.51, 0.84, 2.33], [10.89, 7.15, 1.57], [7.7, 3.78, 2.62], [11.03, 7.01, 8.88], [3.25, 2.96, 10.21], [6.03, 10.93, 5.2], [0.17, 0.54, 6.59], [3.22, 10.73, 6.51], [7.14, 5.32, 10.73], [9.96, 10.12, 9.12], [3.64, 10.05, 9.68], [10.16, 4.75, 4.1], [3.55, 0.91, 1.21], [1.72, 9.52, 4.92], [10.63, 2.19, 3.91], [9.64, 4.3, 9.15], [7.72, 2.83, 8.8], [4.13, 10.54, 3.71], [10.94, 1.99, 9.25], [1.29, 0.66, 10.99], [8.23, 9.59, 1.87], [2.44, 1.54, 8.38], [10.71, 8.65, 6.65], [8.42, 6.67, 2.19], [8.47, 8.22, 10.21], [9.08, 5.99, 6.8], [5.5, 8.07, 10.75], [6.32, 6.76, 8.05]]}}, "density": {"method": "It's an input.", "g_per_cm3": 2.43}, "pressure": {"method": "The static pressure at that density, in r²SCAN+rVV10 by our DFT code.", "known_error": "It was within 1.5 GPa of VASP's in 19 films. It depends on the quench, and isn't a prediction of a deposited film's stress.", "gpa": -6.0}, "thermal_conductivity": {"method": "Calculated by the harmonic theory of Allen and Feldman, in r²SCAN+rVV10 without spin, by our plane-wave PAW DFT code. That relaxed the cell's atoms again at its volume, to 0.003 eV/Å, and found its force constants by perturbation theory, at 500 eV and the k-point (¼, ¼, ¼). They were interpolated to 4×4×4 wavevectors, with the long-ranged forces of the Born charges. A mode's diffusivity sums its couplings to the others by the heat flux, and we gave that sum's delta function a Gaussian's standard deviation of 1.8 meV, which is four spacings of the lower half of the modes. The modes have Bose–Einstein statistics, and the structure is frozen at every temperature. Anharmonicity, the long free paths of sound waves, any electrons' heat and a film's interfaces are left out.", "known_error": "It failed its check, and can read far too low. For 17 films of silicon nitride, silicon and carbon at room temperature, it gave a median 0.7 of the measured value, and 0.4 to 1.0 for eight in ten. It told them apart no better than one constant does. Hydrogenated silicon came out at a third of the measured value, and a bulk diamond-like carbon at under a tenth. Three carbon films read 0.8 to 1.5 at room temperature, and 0.4 to 0.9 at 100 K.", "cautions": ["Some of these results are doubtful; see the notes after them."], "at_300_k_w_per_m_k": 1.08, "along_x_y_and_z_at_300_k_w_per_m_k": [1.11, 1.0, 1.12], "by_temperature_w_per_m_k": {"100 K": 0.423, "150 K": 0.663, "200 K": 0.844, "250 K": 0.977, "300 K": 1.08, "400 K": 1.21, "500 K": 1.28, "600 K": 1.33}, "notes_on_the_results": {"cautions": ["In this cell, halving or doubling the Gaussian changes the value at 100 K by 20%."]}}, "dielectric_response": {"method": "Perturbation theory in r²SCAN+rVV10 by our DFT code, on a shifted 2×2×2 mesh, with the ions' part from the harmonic modes at Γ. One soft mode can dominate that part in a cell.", "known_error": "These weren't checked against measurements, and defect levels in a quenched cell's gap can inflate them. In 16 cells the electronic constant was a median 7% above that of a method in VASP, and the static one 11%.", "electronic_dielectric_constant": 5.01, "static_dielectric_constant": 8.43, "mean_born_charges_e": {"C": -2.25, "H": -0.3, "N": -2.61, "Si": 2.83}}, "notes_on_the_results": {"remarks": ["2 of the 6 melts ended with crystallites or stacked layers, and are left out."]}, "run_times": ["r²SCAN+rVV10 relaxation, perturbation theory with a field and Allen–Feldman sums in our DFT code (107 atoms): 740 s on 16 vCPUs (AMD EPYC)."]}